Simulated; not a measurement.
{"formula": "CaMn4P2", "space_group": "Cmmm", "property": "magnetic ground state among collinear orders", "method": {"name": "r²SCAN", "program": "dft", "known_error": "On metals of V to Ni other than oxides and halides in our tests, it told rightly whether a magnet has a net moment or is an antiferromagnet in 82 of 96, made strong magnets' net moments 14% too large on average, and gave moments to 13 of 22 that have no magnetic order. Its competing phases and elements may have used any of our builds. Put on one zero, their energies agreed within 0.13 meV per atom in nine of ten, but about one magnetic run in fifty ended in another state."}, "notes": ["The moments are spins alone, and a site's is that within a sphere whose radius is about 0.4 of its atom's shortest bond.", "A label such as Mn1 counts that element's sites, in the structure's order.", "Plain r²SCAN's moments in the antiferromagnetic metals that we tested were about right where the measured ones are large, but 1 to 2 μB too high where those are about 2 μB or less. Plain r²SCAN also gives moments, small or large, to many metals that have no magnetic order.", "r²SCAN's large moments on Mn made several metals' volumes over 5% too large in our tests."], "caution": "Some of these results are doubtful; see the notes after them.", "structure": {"cell": {"a": 3.718, "b": 15.845, "c": 3.861}, "sites": [["Ca", "2a", 0, 0, 0], ["Mn", "4i", 0, 0.3105, 0], ["Mn", "4j", 0, 0.1932, 0.5], ["P", "4j", 0, 0.3998, 0.5]], "relaxed_in": "r²SCAN", "starting_structure": "a calculated one from the Alexandria database"}, "values": {"magnetic_order": "antiferromagnetic", "kind_of_order_is_decided_in_this_method": true, "net_moment_μB_per_formula_unit": 0.0, "site_moments_μB": {"Mn1": [3.44, -3.44], "Mn2": [2.76, -2.76]}, "list_of_orders": [{"order": "the ground state's order (spins opposed in none of the Mn2–Mn2 pairs at 2.59 Å, all of the other Mn1–Mn2 pairs at 2.68 Å and all of the Mn1–Mn1 pairs at 6.06 Å)", "energy_meV_per_magnetic_atom": -19.1}, {"order": "spins opposed in none of the Mn2–Mn2 pairs at 2.59 Å, all of the other Mn1–Mn2 pairs at 2.68 Å and none of the Mn1–Mn1 pairs at 6.06 Å", "energy_meV_per_magnetic_atom": 0}, {"order": "spins opposed in all of the Mn2–Mn2 pairs at 2.59 Å, none of the other Mn1–Mn2 pairs at 2.68 Å and all of the Mn1–Mn1 pairs at 6.06 Å", "energy_meV_per_magnetic_atom": 24}]}, "ground_state": {"method": "r²SCAN", "program": "dft", "energy_above_hull_meV_per_atom": 124}, "notes_on_the_results": {"notes": ["By their coarse meshes of k-points, the list's energies can be several meV off.", "The crystal's relaxation moved far from the starting structure.", "Spins are parallel out to 2.59 Å, and opposed in all of the Mn1–Mn2 pairs at 2.68 Å and in none of the Mn1–Mn1 pairs at 3.72 Å. The spins form alternating (011) layers, 1.9 Å apart.", "This is the lowest state found from 31 collinear starts. The list's distances and energies, per Mn, are from rougher runs with fewer k-points, on the structure relaxed from parallel spins. With the two compared states relaxed and with the full k-points, this state lies 18.8 meV per Mn below the state that parallel spins led to. Some spins of a parallel start turned over by themselves, so there is no relaxed parallel state to compare with. The list leaves out further states, from +46 up."]}}